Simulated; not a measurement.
{"formula": "KPO3", "space_group": "Pnma", "property": "spin–orbit splittings at the band edges", "method": {"name": "r²SCAN with spin–orbit coupling", "program": "dft", "known_error": "In our tests on 11 semiconductors with no atom heavier than tellurium, r²SCAN's split-off energies were typically 5% under the measured ones (in Carrier and Wei, arXiv:cond-mat/0403409), while its gaps are usually too narrow, and its spin splittings have had only one test against measurement (Sakano et al., arXiv:1205.3005)."}, "notes": ["The bands, and so the gap, were made self-consistent with spin–orbit coupling, with no atom moved.", "The crystal has an inversion, which with time reversal keeps every level twofold, so no band's spins are split.", "The remaining notes are on the crystal's structure and ground state.", "The gap in r²SCAN is typically 20 to 30% too narrow, by our tests."], "caution": "The crystal's structure or ground state is in some doubt; see the notes after the results.", "values": {"r²SCAN_gap_without_the_coupling_eV": 5.69, "r²SCAN_gap_with_the_coupling_eV": 5.69, "valence_top_at": "Γ", "conduction_bottom_at": "Γ", "valence_spin_splitting_meV": 0, "valence_spin_splitting_coefficient_α_eV_Å": 0, "conduction_spin_splitting_meV": 0, "conduction_spin_splitting_coefficient_α_eV_Å": 0}, "structure": {"cell": {"a": 4.451, "b": 5.832, "c": 12.434}, "sites": [["K", "4c", 0.2234, 0.25, 0.0918], ["P", "4c", 0.3286, 0.25, 0.8275], ["O", "4c", 0.1768, 0.25, 0.7094], ["O", "8d", 0.2316, 0.53, 0.384]], "relaxed_in": "r²SCAN", "starting_structure": "a calculated one from the Materials Project"}, "ground_state": {"method": "r²SCAN", "program": "dft", "energy_above_hull_meV_per_atom": 13, "magnetic_order": "none"}, "notes_on_the_results": {"notes": ["Without the coupling, neither edge is a threefold level that lies clear of the other bands, so no split-off energy is given.", "The remaining notes are on the crystal's structure and ground state.", "The crystal lies 13 meV per atom above another structure of this formula, one from the Materials Project in space group P2_1/c."]}, "run_times": {"this_property": ["r²SCAN+SOC single point with band energies (20 atoms, 36 k-points, with a search for the band edges over many further k-points): 13 s on 16 vCPUs (AMD EPYC)."]}}